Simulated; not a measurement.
{"formula": "La2RhIr3Si4", "space_group": "P-4m2", "property": "relaxed structure and formation energy", "method": {"name": "r²SCAN", "program": "dft", "known_error": "On alloys and other crystals with few anions or none in our tests, it missed measured formation enthalpies by 0.05 eV per atom and volumes by 1.5% on average. Its competing phases and elements may have used one too. Put on one zero, their energies agreed within 0.13 meV per atom in nine of ten, but about one magnetic run in fifty ended in another state."}, "notes": ["A learned potential took the relaxation's first steps, and DFT finished it. No distortion of lower symmetry was looked for, except any that an order of spins or orbitals brings, so the crystal may be unstable against one.", "The values with spin–orbit coupling rest on a further run, with no atom moved. All the others leave it out.", "The hull is built from a list of measured and predicted phases of these elements, in the same method. Most of those were relaxed by a learned potential and then loosely by DFT, which in a few left the potential's cell as it was.", "In our tests the cohesive energies of 22 transition metals missed by 0.4 eV per atom on average, and a compound carries its elements' errors in proportion.", "The states at the Fermi level are averaged over about 0.1 eV.", "A label such as Ir1 counts that element's sites, in the structure's order.", "The formation energy is relative to double hcp La, fcc Rh, fcc Ir and diamond Si.", "Our list of phases has no other structure of this formula, so none was compared."], "structure": {"cell": {"a": 4.124, "c": 10.381}, "sites": [["La", "2g", 0, 0.5, 0.2504], ["Rh", "1a", 0, 0, 0], ["Ir", "1b", 0.5, 0.5, 0], ["Ir", "1c", 0.5, 0.5, 0.5], ["Ir", "1d", 0, 0, 0.5], ["Si", "2g", 0, 0.5, 0.6204], ["Si", "2g", 0, 0.5, 0.8803]], "relaxed_in": "r²SCAN", "before_relaxation": {"source": "a guess, made by putting other elements into another crystal's structure, and relaxing or resizing it with learned potentials", "space_group": "P-4m2", "cell": {"a": 4.117, "c": 10.445}, "sites": [["La", "2g", 0, 0.5, 0.2501], ["Rh", "1a", 0, 0, 0], ["Ir", "1b", 0.5, 0.5, 0], ["Ir", "1c", 0.5, 0.5, 0.5], ["Ir", "1d", 0, 0, 0.5], ["Si", "2g", 0, 0.5, 0.6189], ["Si", "2g", 0, 0.5, 0.8823]]}}, "values": {"formation_energy_eV_per_atom": -1.129, "energy_above_hull_meV_per_atom": 0, "cohesive_energy_eV_per_atom": 6.46, "band_gap_eV": 0.0, "states_at_fermi_level_per_eV_per_atom": 0.38, "unenhanced_sommerfeld_coefficient_mJ_per_K2_per_mol_of_atoms": 0.89, "density_g_per_cm3": 10.06, "volume_Å3_per_atom": 17.65, "magnetic_order": "none", "formation_energy_with_spin_orbit_eV_per_atom": -1.119, "band_gap_with_spin_orbit_eV": 0.0, "states_at_fermi_level_with_spin_orbit_per_eV_per_atom": 0.37, "dimensions_of_bonding": 3, "is_polar": false, "nearest_neighbours_Å": {"Ir–Si": 2.41, "Rh–Si": 2.41, "La–Si": 3.21}, "neighbours": {"La": "8 Si (4 at 3.21 and 4 at 3.22 Å), 6 Ir (4 at 3.31 and 2 at 3.32 Å) and 2 Rh at 3.32 Å [2 more Si at 3.84 Å]", "Rh": "4 Si at 2.41 Å, 4 Ir at 2.92 Å and 4 La at 3.32 Å", "Ir1": "4 Si at 2.41 Å, 4 Rh at 2.92 Å and 4 La at 3.32 Å", "Ir2 and Ir3": "4 Si at 2.41 Å, 4 Ir at 2.92 Å and 4 La at 3.31 Å", "Si1": "4 Ir at 2.41 Å, 1 Si at 2.70 Å and 4 La at 3.21 Å [1 more La at 3.84 Å]", "Si2": "2 Rh at 2.41 Å, 2 Ir at 2.41 Å, 1 Si at 2.70 Å and 4 La at 3.22 Å [1 more La at 3.84 Å]"}, "lowest_mixture_of_other_formulas": [{"formula": "LaIr2Si2", "space_group": "I4/mmm", "share_of_atoms": 0.5, "formation_energy_eV_per_atom": -1.125, "structure_is_from": "the Materials Project"}, {"formula": "LaRhIrSi2", "space_group": "I-4m2", "share_of_atoms": 0.5, "formation_energy_eV_per_atom": -1.133, "structure_is_by_analogy": true}], "energy_above_that_mixture_meV_per_atom": 0}, "notes_on_the_results": {"notes": ["The relaxed crystal is itself among the listed phases, one built by analogy with a form of Nd₂Ru₃RhSi₄.", "No lower state came from starting with parallel or opposed spins."]}, "run_times": {"relaxation_and_ground_state": ["The learned potential PET-MAD, first guess at the structure, which DFT may not use (10 atoms): 12 s on 4 vCPUs (AMD EPYC).", "r²SCAN single point, 8 runs (10 atoms): from 12 s (216 k-points, light settings) to 27 s (196 k-points, spin-polarised, light settings) on 4 vCPUs (AMD EPYC), summing to 2.6 min.", "r²SCAN single point, 4 runs (20 atoms, spin-polarised, light settings): from 17 s (98 k-points) to 28 s (108 k-points) on 16 vCPUs (AMD EPYC), summing to 90 s.", "r²SCAN relaxation, 2 runs (10 atoms, 6 steps): 14 s (256 k-points) and 19 s (486 k-points) on 16 vCPUs (AMD EPYC).", "r²SCAN single point with band energies (10 atoms, 256 k-points, bands at 126 k-points): 15 s on 16 vCPUs (AMD EPYC).", "r²SCAN single point with density of states (10 atoms, 147 k-points, 1,176-point k-mesh for the density of states): 27 s on 4 vCPUs (AMD EPYC).", "r²SCAN+SOC single point with density of states (10 atoms, 147 k-points, 1,176-point k-mesh for the density of states): 36 s on 16 vCPUs (AMD EPYC).", "Together these used 59 vCPU-minutes."]}}